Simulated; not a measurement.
{"formula": "BeCdSn2As4", "space_group": "I-4", "property": "point defect", "of": {"defect": "Sn vacancy", "site": ["Sn", "2b", 0, 0, 0.5]}, "method": {"name": "HSE06 supercell at one k-point, with the atoms held where r²SCAN+rVV10 left them after a search in PBEsol, and corrected for its size", "program": "VASP 6.6.1, with our DFT code for the band gap and the permittivities, and pydefect 0.10.1 for the correction"}, "notes": ["Charges from +2 to −4 were calculated, in a supercell of 48 atoms whose images lie 10.9 Å apart. There, at one mean-value k-point, away from Γ, VASP relaxed 39 defect structures with PBEsol, and then, with r²SCAN+rVV10, the best at each charge that the defect held. A relaxation stops, often at its first step in the second functional, once it is predicted to gain under 4 meV more in the first or 8 meV in the second, and that gain is counted. One that runs out of steps may have up to 50 meV left. The size correction (after Kumagai and Oba) uses a static permittivity of 13.9 to 14.1 by axis, from our DFT code's perturbation theory with r²SCAN. That functional gives this crystal a direct gap of only 0.51 eV, so the permittivity is a rough one, from a coarse k-mesh that avoids the points of high symmetry. Of two sites it is on the one that is lowest at a charge of −4, by 0.19 eV in PBEsol. Its other charges were started only there, and on another site its levels may differ.", "At a charge of −2 or above, the vacancy's holes can bond the anions around it in many ways. So further starting structures brought those anions together, or moved one towards the empty site. The most promising new structures, if any, were also relaxed in r²SCAN+rVV10, and count where it finds them clearly lower. A still lower one isn't ruled out.", "The remaining notes are on the crystal's structure and ground state.", "With spin–orbit coupling a gap in r²SCAN+rVV10 is usually too narrow, so it needn't be nearer the real one than the gap without."], "caution": "Some of these results are doubtful; see the notes after them.", "values": {"host_band_gap_eV": 0.83, "stable_charges": [0], "further_charges_may_be_stable": true, "transition_levels": []}, "structure": {"cell": {"a": 5.817, "c": 11.733}, "sites": [["Be", "2a", 0, 0, 0], ["Cd", "2c", 0, 0.5, 0.25], ["Sn", "2b", 0, 0, 0.5], ["Sn", "2d", 0, 0.5, 0.75], ["As", "8g", 0.2238, 0.2248, 0.8854]], "relaxed_in": "r²SCAN+rVV10", "starting_structure": "a calculated one from the Open Quantum Materials Database"}, "ground_state": {"method": "r²SCAN+rVV10", "program": "our DFT code", "energy_above_hull_meV_per_atom": 22, "magnetic_order": "none"}, "notes_on_the_results": {"notes": ["VASP then ran HSE06 on three of the defect's structures and on the perfect cell, with the atoms held. Those are the states that were stable in r²SCAN or might become so, and the hybrid hasn't tested any other charge. The valence-band top is the perfect cell's highest level, moved by r²SCAN's step from its k-point to the true top, and the gap of 0.8 eV is HSE06's by our DFT code. These values leave out spin–orbit coupling, which narrows the ground state's gap by 0.10 eV.", "The defect is neutral at every Fermi level, with no level found in the gap. No positive state was found to be stable in the gap (though the crossing (+1/0) lies only 0.25 eV inside the valence band). No negative state was found to be stable in the gap (though the crossing (0/−1) lies only 0.42 eV inside the conduction band).", "Counting from the valence-band top, the study from r²SCAN+rVV10's energies, in the same gap, has no level in the gap.", "At a charge of 0, one As atom nearby moves 2.6 Å, into the empty site, and then has 3 As at 2.49 to 2.54 Å.", "At a charge of 0 it has in effect become As on Sn's site beside a vacancy of As. No barrier to that change was calculated, so a plain vacancy may persist, with other levels. Only the nearest neighbours are listed, so longer bonds may be left out.", "The study in r²SCAN has these doubts, which the hybrid hasn't tested. With the Fermi level at the conduction-band bottom, Cd on Sn's site and a distant vacancy of Cd together cost 0.6 eV less, so there this vacancy may turn into such a pair.", "The remaining notes are on the crystal's structure and ground state.", "In r²SCAN+rVV10, a gap as narrow as this crystal's is often half the real one, or less."], "on_the_method": {"known_error": "This sort of defect wasn't checked systematically, but donors' levels deeper than 0.1 eV were 0.3 eV from measured ones on average, and anion vacancies' 0.5 eV."}}, "run_times": {"this_property": ["Our DFT code, r²SCAN single point, 2 runs (8 atoms): 9 s (4×4×4 k-mesh) and 15 s (200 k-points) on 4 vCPUs (AMD EPYC).", "Our DFT code, r²SCAN single point with band energies, 2 runs (8 atoms, 128 k-points): 10 s (bands at 3 k-points) and 24 s (bands at 97 k-points) on 4 vCPUs (AMD EPYC).", "Our DFT code, HSE06 single point with band energies (8 atoms, 75 k-points, bands at 1 k-point): 44 s on 16 vCPUs (AMD EPYC).", "Our DFT code, r²SCAN single point with band energies (8 atoms, 5×5×5 k-mesh, bands at 4 k-points): 15 s on 4 vCPUs (AMD EPYC).", "Our DFT code, r²SCAN DFPT permittivity and Born charges with their ground state (8 atoms, 4×4×4 k-mesh): 3.2 min on 16 vCPUs (AMD EPYC).", "Our DFT code, r²SCAN DFPT Γ-point phonons with their ground state (8 atoms, 4×4×4 k-mesh): 11 min on 16 vCPUs (AMD EPYC).", "pydefect, finite-size charge corrections, 40 runs: 2 to 3 s each on 4 vCPUs, summing to 82 s.", "Its runs, timed or not, include those on the perfect crystal, and the semilocal search for the defect's structures."]}}